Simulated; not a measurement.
{"formula": "K4CaU3O12", "space_group": "Im-3m", "property": "Raman spectrum", "method": {"name": "harmonic modes at Γ, from force constants, Born charges and Raman tensors by perturbation theory in r²SCAN, with Placzek's formula for a powder's areas at 532 nm and 300 K, off resonance", "program": "The DFT code, with our own scripts for the modes, their symmetries and their areas", "known_error": "In our tests on 40 insulators, half of 110 measured Raman lines were met within 1.4%, and nine in ten within 7%; the line of largest area was the one that is measured strongest in 8 of 10 crystals (whose spectra we took from memory), and no efficiency was set against a measured one."}, "notes": ["Strongest means of largest area. Widths aren't calculated, and a narrow line may stand taller.", "Only a few kinds of bond are examined in naming a mode's motion, so it may also stretch others.", "The vibrations are calculated without spin–orbit coupling, which can shift them with such heavy atoms.", "The remaining notes are on the crystal's structure and ground state.", "Where empty 5f levels set the gap, that in r²SCAN can be far narrower than a hybrid functional's, and we haven't tested it against measurement.", "With spin–orbit coupling a gap in r²SCAN is usually too narrow, so it needn't be nearer the real one than the gap without."], "caution": "Some of these results are doubtful; see the notes after them.", "structure": {"cell": {"a": 8.602}, "sites": [["K", "8c", 0.25, 0.25, 0.25], ["Ca", "2a", 0, 0, 0], ["U", "6b", 0, 0.5, 0.5], ["O", "12d", 0.25, 0, 0.5], ["O", "12e", 0.2734, 0, 0]], "relaxed_in": "r²SCAN", "starting_structure": "a measured one from the Crystallography Open Database"}, "values": {"lines_allowed_by_symmetry": 5, "strongest_line_cm-1": 732, "strongest_line_percent_of_area": 68, "strongest_line_efficiency_1e-9_per_cm_per_sr": 500, "total_efficiency_1e-9_per_cm_per_sr": 730, "lines": [{"frequency_cm-1": 180, "symmetry": "T2g", "area_percent_of_strongest": 9, "kinetic_energy_and_motion": "O 100%"}, {"frequency_cm-1": 336, "symmetry": "T2g", "area_percent_of_strongest": 6, "kinetic_energy_and_motion": "O 100%"}, {"frequency_cm-1": 459, "symmetry": "Eg", "area_percent_of_strongest": 30, "kinetic_energy_and_motion": "O 100%; stretches U–O"}, {"frequency_cm-1": 732, "symmetry": "A1g", "area_percent_of_strongest": 100, "kinetic_energy_and_motion": "O 100%; stretches U–O"}, {"frequency_cm-1": 794, "symmetry": "Eg", "area_percent_of_strongest": 1, "kinetic_energy_and_motion": "O 100%; stretches U–O"}], "optical_modes_by_where_symmetry_allows_them": {"Raman": "A1g + 2Eg + 2T2g", "infrared": "8T1u", "neither Raman nor infrared": "A2g + A2u + Eu + 2T1g + 4T2u"}, "mean_electronic_permittivity": 4.12}, "ground_state": {"method": "r²SCAN", "program": "dft", "energy_above_hull_meV_per_atom": 0, "magnetic_order": "none"}, "notes_on_the_results": {"notes": ["In the vibration at 732 cm⁻¹, with the largest move of an atom taken as 0.1 Å, the first-order changes of length include 0.00 to +0.10 Å for U–O (1.95 to 2.15 Å long, and changing most at 1.95) and −0.10 Å for Ca–O (2.35 Å long).", "For the three strongest lines, the sites with at least 15% of the kinetic energy are: O2 (100%) in the A1g line at 732 cm⁻¹; O2 (70%) and O1 (30%) in the Eg line at 459 cm⁻¹; O2 (59%) and O1 (41%) in the T2g line at 180 cm⁻¹. An element's sites are numbered in the structure's order.", "With a least direct gap of only 2.47 eV in r²SCAN, the Raman strengths are rough, and in our test a gap of 1.2 eV gave ZnO the wrong strongest line. They grow fast as a gap narrows, so any error in the gap shows in them, and a laser of 2.33 eV that is near the real gap, or above it, gives other strengths, by resonance.", "A compound of uranium(VI) may be coloured, and near resonance with the laser, even where its calculated gap is wide. In our own test HSE06 gave Cs₂UO₂Cl₄, in space group C2/m, a gap of 4.2 eV, whereas that crystal starts to absorb at 2.5 eV (as quoted by Oher et al., arXiv:1912.05408).", "The lowest frequency is too near zero to tell whether the crystal would distort, since for such a vibration a real one under 32 cm⁻¹ can't be told from an imaginary one.", "An imaginary mode, T1g at 21i cm⁻¹, isn't Raman-active, and so isn't among the lines.", "Its harmonic spectrum, by frozen waves, has a mode of 32i cm⁻¹ at H, so the crystal may distort at 0 K, and all of this is for the undistorted structure."]}, "run_times": {"this_property": ["r²SCAN DFPT Γ-point phonons, permittivity and Born charges with their ground state (20 atoms, 4×4×4 k-mesh, 4×4×4 k-mesh for the field's response in a reduced basis): 4.0 min on 16 vCPUs (AMD EPYC).", "r²SCAN DFPT Raman tensors and χ⁽²⁾ with their ground state (20 atoms, 3×3×3 k-mesh, 4×4×4 k-mesh for the field's response in a reduced basis): 5.2 min on 16 vCPUs (AMD EPYC).", "Together these used 2.4 vCPU-hours."]}}